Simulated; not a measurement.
{"material": "amorphous B₄₀N₂₉C₂₆H₅ at 2.965 g/cm³", "nominal_atomic_percent": {"B": 40.0, "C": 26.0, "H": 5.0, "N": 29.0}, "how_its_cells_were_made": "Learned potentials (NEPs) cooled 6 melts of about 104 atoms (starting temperature 4000 K) at 8.8 to 140 K/ps, at the stated density. Of several coolings of each, the amorphous one of lowest energy was annealed by the learned potential PET-MAD. The amorphous ones were 6 from NEP89. VASP, in r²SCAN+rVV10 without spin, then relaxed each glass's atoms at 0 K. Springs hindered gas molecules from forming while it was hot. The density is an input. So fast a quench leaves far more dangling bonds than a real film has, and the composition may really crystallise or unmix.", "cell": "Number 1 of 6. One cell's values scatter about the glass's.", "atoms_in_the_cell": {"B": 41, "C": 27, "H": 5, "N": 30}, "structure": {"method": "A learned potential's quench, last relaxed in r²SCAN+rVV10 by our DFT code.", "cubic_cell_side_angstrom": 8.742, "positions_angstrom": {"B": [[2.59, 0.56, 0.65], [5.57, 3.7, 0.11], [2.99, 6.23, 3.71], [0.65, 5.6, 3.68], [5.36, 7.84, 6.46], [2.27, 3.79, 3.57], [0.16, 0.43, 8.52], [6.01, 4.79, 6.49], [0.07, 6.91, 7.08], [3.96, 2.06, 8.04], [2.27, 6.64, 6.07], [7.93, 7.74, 0.82], [7.34, 2.11, 8.09], [4.23, 1.61, 5.11], [1.4, 2.43, 8.13], [4.05, 8.04, 2.26], [4.26, 5.51, 7.98], [3.0, 3.57, 1.15], [1.72, 1.36, 4.43], [8.31, 5.2, 5.6], [6.67, 0.88, 0.83], [2.02, 2.71, 5.83], [5.91, 0.57, 3.47], [0.43, 4.56, 6.89], [6.16, 3.16, 4.44], [5.43, 6.72, 4.03], [1.5, 7.83, 3.54], [2.92, 1.78, 2.68], [7.06, 4.92, 3.29], [2.6, 4.51, 7.44], [8.63, 3.14, 4.04], [3.65, 8.48, 4.44], [8.24, 0.27, 4.36], [7.66, 7.31, 3.25], [4.09, 4.13, 5.73], [6.09, 6.29, 1.4], [6.88, 1.59, 5.64], [1.95, 7.52, 1.19], [2.78, 0.43, 6.81], [0.34, 0.77, 6.53], [2.89, 7.47, 8.52]], "C": [[7.58, 6.19, 7.71], [5.76, 0.35, 8.4], [5.68, 7.72, 8.06], [0.78, 5.86, 0.32], [2.16, 5.93, 0.29], [8.12, 0.45, 1.19], [0.73, 8.18, 7.46], [5.1, 1.27, 7.38], [4.74, 1.7, 1.44], [6.84, 6.98, 0.01], [8.4, 2.56, 2.52], [0.36, 3.53, 1.51], [8.5, 5.02, 8.31], [7.03, 5.96, 6.25], [0.32, 1.17, 2.22], [5.97, 1.51, 2.11], [8.09, 3.99, 0.51], [2.17, 7.77, 7.2], [0.49, 7.03, 0.97], [3.09, 4.85, 0.14], [6.88, 2.73, 2.13], [6.92, 3.19, 0.63], [6.05, 6.84, 5.57], [1.68, 1.48, 1.64], [4.4, 7.04, 8.61], [1.58, 2.81, 0.87], [4.35, 0.37, 6.28]], "H": [[0.73, 4.43, 2.0], [7.85, 3.43, 5.84], [4.54, 4.87, 3.36], [4.12, 6.12, 1.65], [5.9, 5.12, 1.2]], "N": [[7.94, 0.51, 5.68], [5.48, 4.12, 5.38], [2.58, 7.57, 2.48], [4.83, 8.15, 3.58], [6.67, 6.28, 2.9], [0.81, 6.0, 6.2], [5.67, 1.67, 4.59], [3.19, 3.25, 2.66], [3.17, 1.11, 4.01], [5.39, 4.58, 7.78], [6.38, 1.91, 7.02], [8.32, 4.71, 4.08], [1.57, 3.54, 7.04], [3.52, 2.83, 5.75], [0.77, 0.49, 3.62], [1.39, 2.89, 4.4], [2.67, 1.38, 8.05], [3.9, 0.66, 1.49], [4.38, 2.79, 0.57], [4.68, 6.92, 1.33], [6.28, 3.74, 3.02], [7.2, 8.58, 3.53], [1.68, 1.18, 5.92], [3.35, 5.33, 6.49], [0.31, 6.93, 3.42], [2.6, 7.36, 4.71], [4.33, 5.79, 3.71], [1.98, 5.18, 3.64], [0.03, 1.71, 7.79], [7.56, 2.81, 5.06]]}}, "density": {"method": "It's an input.", "g_per_cm3": 2.96}, "pressure": {"method": "The static pressure at that density, in r²SCAN+rVV10 by our DFT code.", "known_error": "It was within 1.5 GPa of VASP's in 19 films. It depends on the quench, and isn't a prediction of a deposited film's stress.", "caution": "Some of these results are doubtful; see the notes after them.", "gpa": 12.0, "notes_on_the_results": {"caution": ["At this density the quenched network is strongly compressed, so the values below aren't those of a film that is free of stress."]}}, "thermal_conductivity": {"method": "Calculated by the harmonic theory of Allen and Feldman, in r²SCAN+rVV10 without spin, by our plane-wave PAW DFT code. That relaxed the cell's atoms again at its volume, to 0.003 eV/Å, and found its force constants by perturbation theory, at 500 eV and the k-point (¼, ¼, ¼). They were interpolated to 4×4×4 wavevectors. The long-ranged forces of the Born charges are left out in this cell, where the filled and empty levels at that k-point, which may be a defect's, lie within 0.5 eV, and the levels there are smeared by 0.05 eV. A mode's diffusivity sums its couplings to the others by the heat flux, and we gave that sum's delta function a Gaussian's standard deviation of 2.6 meV, which is four spacings of the lower half of the modes. The modes have Bose–Einstein statistics, and the structure is frozen at every temperature. Anharmonicity, the long free paths of sound waves, any electrons' heat and a film's interfaces are left out.", "known_error": "It failed its check, and can read far too low. For 17 films of silicon nitride, silicon and carbon at room temperature, it gave a median 0.7 of the measured value, and 0.4 to 1.0 for eight in ten. It told them apart no better than one constant does. Hydrogenated silicon came out at a third of the measured value, and a bulk diamond-like carbon at under a tenth. Three carbon films read 0.8 to 1.5 at room temperature, and 0.4 to 0.9 at 100 K.", "cautions": ["Some of these results are doubtful; see the notes after them."], "at_300_k_w_per_m_k": 1.96, "along_x_y_and_z_at_300_k_w_per_m_k": [2.23, 1.8, 1.84], "by_temperature_w_per_m_k": {"100 K": 0.45, "150 K": 0.853, "200 K": 1.27, "250 K": 1.64, "300 K": 1.96, "400 K": 2.42, "500 K": 2.72, "600 K": 2.92}, "notes_on_the_results": {"cautions": ["In this cell, halving or doubling the Gaussian changes the value at 100 K by 28%."]}}, "run_times": ["r²SCAN+rVV10 relaxation, perturbation theory and Allen–Feldman sums in our DFT code (103 atoms): 280 s on 16 vCPUs (AMD EPYC)."]}